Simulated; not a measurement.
{"film": "hydrogenated amorphous carbon (a-C:H) with 36% H", "guest": "V", "charge": "0", "method": "Plane-wave PAW DFT in our DFT code, at Γ, in fixed periodic cells with one added atom of the guest. Many starts were proposed by a learned potential, and r²SCAN found every structure here, with a cutoff of 330 eV, coarse grids and a held total spin. Energies are single points at those structures, with a free spin and the program's search for lower electronic states, in r²SCAN, r²SCAN+rVV10 and PBEsol at 570 eV, and in HSE06 and DD-PBE0 at 510 eV. (The cutoffs are smooth, and the program's warnings quote their upper ends, 10% higher.) Another method may prefer another site, spin or path than r²SCAN's. DD-PBE0 is PBE0 with 1/ε∞ of exact exchange, here 0.27. A full shell with a wide gap was tested for a magnetic state only in r²SCAN. There is no spin–orbit coupling, and no thermal or zero-point term. A cell's highest filled and lowest empty Kohn–Sham levels are given where they lie at the guest, shifted for its images, which can put them outside the gap.", "cells": "The film is modelled by 5 periodic cells, with no surface, which were chosen from 12 for a low energy and a wide gap. Each was built from chosen groups, with no dangling bond, by Wooten, Winer and Weaire's bond switching on our own rough springs, at a chosen 1.75 g/cm³, so its chemistry is assumed, and a deposited film has more defects. The learned potential PET-MAD-S 1.6 then relaxed each, with or without a brief anneal, and kept whichever of 20 or more local disturbances lowered it, and r²SCAN+rVV10 relaxed it to zero stress. This record uses 2 of them.", "check_against_measurements": "This film and charge haven't been checked. In the method's main check, which it missed, singly charged ions' barriers in SiO₂ and As₂Se₃ were about a quarter too low. Six looser comparisons were from 56% too low to 31% too high, and four disputed or doubtful measurements were missed by factors of 2 to 9.", "known_errors": "Cells' barriers scatter by a median 21% of their mean. A missed chain leaves a barrier too high, and a missed site too low. Searched twice as hard from another seed, 11 barriers under 2.8 eV moved by a mean of 7% (37% at worst). Higher ones are usually too high: 11 moved by a mean of 12% (39% at worst), mostly downwards. The RPA, at r²SCAN's structures, differed from 113 full shells' barriers by a mean of 4%, and VASP's r²SCAN from 14 barriers by 1%. In cells four times as large, 9 barriers at charge +1 moved by a mean of 1.4%, and 3 other saddles weren't found again. Real films have rarer and deeper traps, and other defects, than a few small cells do.", "film_alone": {"atoms_in_a_cell": {"C": 96, "H": 54}, "density_g_per_cm3": 1.75, "r²SCAN_permittivity_at_Γ_as_a_median_of_three_cells": {"static": 3.82, "optical": 3.73}, "gap_at_Γ_eV": {"r²SCAN": 2.42, "r²SCAN+rVV10": 2.41, "PBEsol": 2.22, "HSE06": 3.15, "DD-PBE0": 4.03}}, "definitions": "A cell's barrier is the highest top on the lowest chain of hops found that takes the guest from its lowest site to a site at least 10 Å away, and counts from the lowest site. The search, in r²SCAN, pulled the guest from the low sites in many directions, ran elastic bands between some of them, converged the saddles that mattered, and relaxed to both sides of each. The other methods were run only at the first site and r²SCAN's one or two highest tops, so they can miss their own highest. It's that atom's own barrier, with no field and no other defect. The charge is the whole cell's, and the barrier has no correction for its images. The film's strain energy is that of its atoms as they stand, with the guest taken away, over the untouched film. Its lasting change compares the last site with the first, each emptied and relaxed. Two of the film's atoms count as bonded up to 0.33 Å over their covalent radii's sum, unless both are Si, Ge, B or P and they share two or more N, O or C neighbours. A bond is listed as broken or made only if their distance also changes by over 0.5 Å, and a metal's contacts with metals, Si or Ge aren't listed.", "this_charge's_mean_energy_over_the_stablest_at_mid-gap_eV": {"r²SCAN": 0.0, "HSE06": 0.0}, "methods_spread_percent_of_r²SCAN's": 15, "methods_agree_on_the_cells'_order": true, "by_cell": {"cell 1": {"search": "8 paths that a learned potential proposed, 331 pulls (33 of them drawing together atoms of the film that had lost a bond) and 10 bands met 142 sites and 39 converged saddles, in 14,889 force calls, of which the last 3,745 gained little or nothing.", "r²SCAN": {"lowest_site": {"film's_bonds_changed": {"broken": {"C–H": 1}}, "neighbours_Å": "H 1.73, C 2.18, C 2.25, C 2.31, C 2.34, H 2.42, C 2.49", "guest's_Bader_charge_e": 1.31, "cell's_moment_μB": 3.0, "guest's_Hirshfeld_moment_μB": 2.47, "highest_filled_level": {"over_the_film's_valence_edge_eV": 0.33, "share_on_the_guest": 0.68}, "lowest_empty_level": {"over_the_film's_valence_edge_eV": 1.83, "share_on_the_guest": 0.23}, "film's_strain_energy_eV": 3.54, "atoms_within_3.6_Å_of_the_guest_xyz": "H 1.12 -1.07 -0.76; C -1.77 0.51 1.16; C -1.77 -0.90 1.06; C 0.86 0.91 1.94; C -1.81 1.47 0.15; H -1.91 -0.71 -1.31; C -1.67 1.32 -1.29; C -1.68 0.12 -1.96; H 1.32 1.76 1.43; C 1.55 -0.25 2.21; H 0.33 -2.23 1.59; H -0.74 -1.97 -2.19; C -0.22 1.12 3.02; C -1.71 1.12 2.52; H -1.52 2.25 -1.84; C -1.53 -1.67 2.40; C -0.06 -2.13 2.61; H 0.95 -3.25 -0.05; C -3.14 -1.41 0.54; C 0.82 -1.06 3.26; H 0.97 0.69 -3.34; H 3.06 -1.81 0.37; H -3.28 -1.34 -0.54"}, "highest_top": {"distance_from_the_lowest_site_Å": 3.3, "film's_bonds_changed_since_then": "none", "neighbours_Å": "H 1.84, C 2.06, C 2.08, H 2.41, C 2.43", "guest's_Bader_charge_e": 1.07, "cell's_moment_μB": 3.0, "guest's_Hirshfeld_moment_μB": 2.59, "highest_filled_level": {"over_the_film's_valence_edge_eV": 1.12, "share_on_the_guest": 0.82}, "film's_strain_energy_eV": 2.93, "atoms_within_3.6_Å_of_the_guest_xyz": "H 0.58 -0.24 1.73; C -0.51 -1.99 0.11; C -1.41 -1.20 0.94; H 0.26 2.36 -0.46; C 0.42 -0.86 -2.23; H 0.29 -2.44 0.69; C -0.93 -0.81 2.26; C -0.16 0.31 -2.62; H -2.41 -0.94 0.60; H 2.05 -1.59 -1.06; H -0.26 2.58 1.23; H 0.39 1.25 -2.62; C 1.90 -1.06 -2.00; H -0.77 1.31 2.63; H 2.41 -0.10 -1.90; C 0.10 3.11 0.34; C -0.85 -2.81 -1.15; C -0.44 -2.08 -2.55; C -1.36 0.47 3.01; H -2.37 2.33 -0.58; H -2.96 0.62 1.69"}, "hops": [{"top_eV": 1.68, "top_is": "the highest point of a pull or a band, as no saddle converged", "neighbours_at_the_top_Å": "H 1.70, C 2.16, C 2.17, C 2.87", "next_site_eV": 1.01, "neighbours_there_Å": "H 1.69, C 2.11, C 2.12, C 2.20, H 2.26, C 2.30", "guest_moves_Å": 3.9, "film's_largest_move_Å": 4.2, "lesser_sites_passed": 1}, {"top_eV": 2.23, "neighbours_at_the_top_Å": "H 1.84, C 2.06, C 2.08, H 2.41, C 2.43", "next_site_eV": 0.92, "neighbours_there_Å": "C 2.13, C 2.13, C 2.15, C 2.23, H 2.29", "guest_moves_Å": 0.2, "film's_largest_move_Å": 2.4}, {"top_eV": 1.84, "neighbours_at_the_top_Å": "C 2.13, C 2.17, C 2.22, C 2.25, C 2.61", "next_site_eV": 1.33, "neighbours_there_Å": "H 2.02, C 2.08, C 2.12, C 2.19, C 2.20, H 2.28, C 2.32", "guest_moves_Å": 2.8, "film's_largest_move_Å": 1.0, "lesser_sites_passed": 1}, {"top_eV": 2.17, "neighbours_at_the_top_Å": "H 1.95, C 2.05, C 2.05, H 2.30, H 2.36", "next_site_eV": 0.83, "neighbours_there_Å": "H 1.72, C 1.98, C 2.20, C 2.23, C 2.24, H 2.29, C 2.33, C 2.33, C 2.35", "guest_moves_Å": 2.6, "film's_largest_move_Å": 1.5, "lesser_sites_passed": 2}, {"top_eV": 2.22, "neighbours_at_the_top_Å": "C 2.06, C 2.08, C 2.15, H 2.22, C 2.24, C 2.34, C 2.44", "next_site_eV": 0.71, "neighbours_there_Å": "C 2.04, C 2.05, C 2.13, C 2.21, C 2.46", "guest_moves_Å": 3.0, "film's_largest_move_Å": 1.5, "lesser_sites_passed": 2}, {"top_eV": 1.96, "top_is": "a site with next to no barrier beside it", "neighbours_at_the_top_Å": "C 2.04, C 2.06, H 2.18, H 2.33", "next_site_eV": 1.96, "neighbours_there_Å": "C 2.04, C 2.06, H 2.18, H 2.33", "guest_moves_Å": 3.1, "film's_largest_move_Å": 0.8, "lesser_sites_passed": 2}], "film's_bonds_changed_at_the_end": {"made": {"C–H": 1}}, "lasting_change_in_the_film_eV": 1.11}}, "cell 2": {"search": "9 paths that a learned potential proposed, 1364 pulls (319 of them drawing together atoms of the film that had lost a bond) and 24 bands met 432 sites and 109 converged saddles, in 56,513 force calls, of which the last 15,114 gained little or nothing.", "r²SCAN": {"lowest_site": {"film's_bonds_changed": {"broken": {"C–C": 3, "C–H": 3}, "made": {"C–C": 4, "C–H": 3}}, "neighbours_Å": "C 2.13, C 2.16, C 2.20, C 2.20, C 2.20", "guest's_Bader_charge_e": 1.26, "cell's_moment_μB": 3.0, "guest's_Hirshfeld_moment_μB": 2.26, "lowest_empty_level": {"over_the_film's_valence_edge_eV": 1.69, "share_on_the_guest": 0.43}, "film's_strain_energy_eV": -0.49, "atoms_within_3.6_Å_of_the_guest_xyz": "C 0.23 -1.51 1.49; C 1.79 0.99 -0.70; C 1.31 -1.67 0.59; C 1.61 1.35 0.66; C 0.78 1.32 -1.59; C -0.25 2.17 -1.10; C -0.95 -2.07 0.90; C 0.76 -2.29 -0.57; H 0.11 -0.41 -2.68; H -1.73 0.00 2.12; C -0.59 -2.70 -0.29; H 2.54 0.33 -1.08; C 0.90 2.62 0.96; C 0.79 0.44 -2.82; C 2.15 0.90 1.89; C -0.06 3.00 0.07; H -3.03 0.30 0.01; H -1.92 0.68 -2.34; H 1.33 -2.52 -1.45; C 2.69 -1.48 1.17; C 0.43 -1.59 2.96; H 1.79 0.01 -2.89; C -2.27 -2.02 1.58; C -2.11 -0.93 2.57; C 2.62 -0.43 2.30; H 3.60 -0.03 -0.11"}, "highest_top": {"distance_from_the_lowest_site_Å": 8.2, "film's_bonds_changed_since_then": {"broken": {"C–C": 3, "C–H": 5}, "made": {"C–H": 4, "C–C": 3}}, "neighbours_Å": "H 1.69, H 1.76, H 1.97, C 2.09, H 2.29", "guest's_Bader_charge_e": 1.24, "cell's_moment_μB": 1.0, "guest's_Hirshfeld_moment_μB": 2.34, "highest_filled_level": {"over_the_film's_valence_edge_eV": 0.51, "share_on_the_guest": 0.72}, "film's_strain_energy_eV": 3.94, "atoms_within_3.6_Å_of_the_guest_xyz": "H 1.29 0.67 -0.85; H 1.19 0.62 1.15; H -0.53 -1.02 -1.59; C 0.45 -2.04 0.06; C 0.42 0.76 1.93; H -1.67 0.96 1.24; C 0.27 -1.83 -1.42; C -1.08 0.47 2.06; H 1.17 -1.44 -1.87; H -2.29 -1.10 1.09; H 1.21 2.57 0.07; C 1.81 -2.18 0.62; C -1.78 -1.05 2.06; C -0.62 -2.87 0.72; H 2.99 -0.84 -0.50; C 2.97 -1.54 0.34; H 2.98 0.87 1.30; C -0.99 -2.43 2.15; H 1.95 -1.03 2.59; C 0.50 3.38 0.12; H -0.06 -2.24 2.69; C 0.91 1.71 3.01; H 2.25 0.36 -2.78"}, "hops": [{"top_eV": 3.39, "top_is": "the highest point of a pull or a band, as no saddle converged", "neighbours_at_the_top_Å": "C 1.91, H 1.96, C 2.15, C 2.18, C 2.24, C 2.27, C 2.29, C 2.35", "next_site_eV": 0.81, "neighbours_there_Å": "H 1.68, C 2.00, H 2.07, C 2.15, C 2.17, C 2.27, C 2.27, C 2.27", "guest_moves_Å": 1.0, "film's_largest_move_Å": 4.2, "lesser_sites_passed": 1}, {"top_eV": 3.97, "neighbours_at_the_top_Å": "H 1.73, H 1.97, C 2.09, C 2.16, H 2.20, C 2.23, H 2.30", "next_site_eV": 1.43, "neighbours_there_Å": "H 1.93, C 2.05, C 2.10, C 2.15, C 2.19, C 2.20, C 2.20, C 2.30, H 2.42, C 2.86", "guest_moves_Å": 7.6, "film's_largest_move_Å": 5.2, "lesser_sites_passed": 9}, {"top_eV": 2.87, "neighbours_at_the_top_Å": "C 2.03, C 2.03, C 2.13, C 2.24, C 2.30, C 2.30, C 2.33", "next_site_eV": 1.47, "neighbours_there_Å": "C 2.04, H 2.07, C 2.12, C 2.13, C 2.15, C 2.16, C 2.23, C 2.34", "guest_moves_Å": 0.4, "film's_largest_move_Å": 1.5, "lesser_sites_passed": 6}, {"top_eV": 4.0, "neighbours_at_the_top_Å": "H 1.77, H 1.83, H 1.84, C 2.07, C 2.07, C 2.43", "next_site_eV": 2.68, "neighbours_there_Å": "H 1.69, C 1.96, H 1.97, H 2.13, C 2.14, C 2.16, C 2.18, H 2.30", "guest_moves_Å": 3.4, "film's_largest_move_Å": 2.7, "lesser_sites_passed": 5}, {"neighbours_at_the_top_Å": "H 1.69, H 1.76, H 1.97, C 2.09, H 2.29", "next_site_eV": 2.52, "neighbours_there_Å": "H 1.78, H 1.80, H 2.02, C 2.10, C 2.16, C 2.21, C 2.22, C 2.25", "guest_moves_Å": 3.6, "film's_largest_move_Å": 3.3, "lesser_sites_passed": 4}, {"top_eV": 4.05, "neighbours_at_the_top_Å": "H 1.99, H 2.07, C 2.14, C 2.18, C 2.20, C 2.22", "next_site_eV": 2.06, "neighbours_there_Å": "H 1.66, H 2.01, C 2.10, C 2.11, C 2.14, C 2.18", "guest_moves_Å": 0.3, "film's_largest_move_Å": 2.7}], "film's_bonds_changed_at_the_end": {"broken": {"C–C": 3, "C–H": 4}, "made": {"C–H": 3, "C–C": 4}}, "lasting_change_in_the_film_eV": 0.52}}}, "doubts": ["Some of these results are doubtful; see the notes after them."], "notes_on_the_results": {"doubts": ["In cell 1 the guest leaves the film damaged, so a lower way probably exists, which may be a collective one.", "In the single step over the highest top in cell 1, one of the film's atoms moves 2.4 Å, and the guest only 0.2 Å. That may be what frees the guest, or a lower chain may avoid it.", "At the lowest site in cell 2, the state in r²SCAN, r²SCAN+rVV10, PBEsol, HSE06 and DD-PBE0 has a moment of about 3 μB, but the structure was found with 1.", "At the highest top in cell 2, in r²SCAN, r²SCAN+rVV10, PBEsol, HSE06 and DD-PBE0, much of the spin lies in the film, away from the guest.", "In cell 2 the guest leaves the film damaged, so a lower way probably exists, which may be a collective one.", "In the single step over the highest top in cell 2, one of the film's atoms moves 2.4 Å, and the guest only 0.3 Å. That may be what frees the guest, or a lower chain may avoid it."]}, "run_times": ["further relaxations at one charge, in r²SCAN at the searches' cutoff, in our DFT code, 2 runs (151 atoms): 161 to 162 s each on one H100.", "a stretch of the search for hops, in r²SCAN at the searches' cutoff, in our DFT code, 7 runs (151 atoms): 706 to 4,230 s each on one H100.", "searches for saddles and their ends with a learned potential, and not DFT, 4 runs (151 atoms): 557 to 703 s each on one shared H100.", "saddles from proposed paths, in r²SCAN at the searches' cutoff, in our DFT code, 2 runs (151 atoms): 443 to 622 s each on one H100.", "single points in r²SCAN, with the search for lower states, in our DFT code, 8 runs (150 to 151 atoms): 197 to 717 s each on 8 vCPUs (AMD EPYC 9755).", "single points in r²SCAN, then r²SCAN+rVV10, then PBEsol, with the search for lower states, in our DFT code, 5 runs (151 atoms): 191 to 286 s each on 8 vCPUs (AMD EPYC 9755).", "single points in HSE06, then DD-PBE0, with the search for lower states, in our DFT code, 5 runs (151 atoms): 25 to 36 s each on one H100.", "relaxations of the film with the guest taken out, in r²SCAN at the searches' cutoff, in our DFT code, 2 runs (150 atoms): 194 to 558 s each on 4 vCPUs (AMD EPYC 9755).", "bands that could complete a lower chain, in r²SCAN at the searches' cutoff, in our DFT code (151 atoms): 117 s on one H100."]}